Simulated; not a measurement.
{"formula": "Sr2ZrNbO6", "space_group": "Fm-3m", "property": "Bader charges", "method": {"name": "r²SCAN, with Bader's analysis of the density", "program": "our DFT code", "known_error": "In our tests on over 100 crystals, our DFT code's and VASP's mean charges of an element differed by 0.01 e in the median, and by about 0.3 e at most, in perchlorates, where our DFT code's match a calculation with all the electrons."}, "notes": ["A Bader charge is not an oxidation state: in a salt it's usually smaller, and in an alloy it also counts how the atoms share the space.", "Our own script averages the atoms' charges, and gives any maximum of the density on a bond between two like atoms of a non-metal or metalloid to those atoms.", "Electrons between the atoms, as in an electride, count as an atom's unless the density has a maximum there."], "structure": {"cell": {"a": 8.183}, "sites": [["Sr", "8c", 0.25, 0.25, 0.25], ["Zr", "4a", 0, 0, 0], ["Nb", "4b", 0.5, 0.5, 0.5], ["O", "24e", 0.2545, 0, 0]], "relaxed_in": "r²SCAN", "starting_structure": "a calculated one from the Alexandria database"}, "values": {"mean_charges_e": {"Sr": 1.64, "Zr": 2.51, "Nb": 2.62, "O": -1.4}, "mean_basin_volumes_Å3": {"Sr": 17.1, "Zr": 10.0, "Nb": 9.4, "O": 13.9}}, "ground_state": {"method": "r²SCAN", "program": "our DFT code", "energy_above_hull_meV_per_atom": 49, "magnetic_order": "none"}, "run_times": {"this_property": ["Our DFT code, r²SCAN single point with Bader charges (10 atoms, 9×9×9 k-mesh): 12 s on 4 vCPUs (AMD EPYC)."]}}